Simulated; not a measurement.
{"formula": "CeAgAu", "space_group": "P-6m2", "property": "vacancy", "of": {"defect": "Au vacancy", "charge": 0}, "method": {"name": "r²SCAN supercell, relaxed in a fixed cell", "program": "dft", "known_error": "In 25 pure metals the vacancy's energy was 0.3 eV from the measured one on average and up to 1.1 eV off; no alloy or metallic compound was checked, and of magnetic compounds only two oxides, whose O vacancies were 0.3 and 0.9 eV too high."}, "notes": ["The values leave out spin–orbit coupling.", "The remaining notes are on the crystal's structure and ground state.", "r²SCAN leaves the 4f electron of trivalent Ce at the Fermi level, which can make an insulator a metal. A partly filled 4f shell has several states in r²SCAN, and a calculation can end in one that is up to 0.1 eV per atom above the lowest.", "r²SCAN can give a metal moments that are too large, or that the real one lacks, and can choose the wrong order."], "structure": {"cell": {"a": 4.771, "c": 3.588}, "sites": [["Ce", "1a", 0, 0, 0], ["Ag", "1d", "1/3", "2/3", 0.5], ["Au", "1f", "2/3", "1/3", 0.5]], "relaxed_in": "r²SCAN", "starting_structure": "a calculated one from the Open Quantum Materials Database"}, "values": {"formation_energy_with_its_atom_put_in_its_element_eV": null, "element_as": null, "change_of_net_moment_muB": null}, "ground_state": {"method": "r²SCAN", "program": "dft", "energy_above_hull_meV_per_atom": 18, "magnetic_order": "ferromagnetic", "kind_of_order_is_decided_in_this_method": false}, "notes_on_the_results": {"notes": ["Its energy isn't settled. Its run on the final, finer k-points didn't finish, which leaves only its energy on the relaxation's. The supercell's run with the atom put back didn't finish, so it isn't known how much the crystal itself gains by distorting. In a supercell of 48 atoms that repeats every 9.5 Å, the calculation gave 1.88 eV for the vacancy on Au, against fcc Au (space group Fm-3m). The cell's net moment changed by −0.30 μB. A lone vacancy's energy in this crystal may be very different, so nothing here counts as a value. A learned potential (PET-OMat) gave DFT its first guess.", "The remaining notes are on the crystal's structure and ground state.", "The crystal lies 18 meV per atom above another structure of this formula, one from Alexandria in space group P-62m."]}, "run_times": {"this_property": ["The learned potential PET-OMat, relaxations of a supercell with a vacancy (47 atoms, 2 defect positions): 48 s on 16 vCPUs (AMD EPYC).", "r²SCAN relaxation in a fixed cell, with its SCF unconverged, 3 runs (3×3×3 k-mesh, spin-polarised): from 22 min to 60 min (both of those: 47 atoms) on 16 vCPUs, summing to 1.8 h.", "r²SCAN relaxation in a fixed cell, 2 runs (47 atoms, 3×3×3 k-mesh, spin-polarised, 3 steps): 1.7 to 2.5 h each on 32 vCPUs (Intel Xeon).", "r²SCAN single point, with its SCF unconverged, 5 runs (spin-polarised): from 16 min (47 atoms, 3×3×3 k-mesh) to 3.2 h (47 atoms, 144 k-points) on 16 vCPUs, summing to 6.6 h.", "r²SCAN single point, 3 runs (spin-polarised): from 28 min (12 atoms, 576 k-points) to 2.2 h (47 atoms, 3×3×3 k-mesh) on 32 vCPUs (Intel Xeon), summing to 4.2 h.", "r²SCAN single point (12 atoms, 108 k-points, spin-polarised): 5.3 min on 16 vCPUs (AMD EPYC).", "r²SCAN single point, unfinished (47 atoms, 144 k-points, spin-polarised): 5.0 h on 16 vCPUs (Intel Xeon).", "r²SCAN single point, out of memory (47 atoms, 144 k-points, spin-polarised): 2 s on 32 vCPUs (AMD EPYC).", "r²SCAN relaxation in a fixed cell, unfinished (48 atoms, 3×3×3 k-mesh, spin-polarised): 5.0 h on 32 vCPUs (Intel Xeon).", "Together these used 646 vCPU-hours.", "Its runs, timed or not, include those on the perfect crystal, but not any shared ones behind its element's energy."]}}